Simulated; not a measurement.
{"formula": "Cs2KTiF6", "space_group": "Immm", "property": "electric field gradients and quadrupole couplings", "method": {"name": "r²SCAN+U (U = 1.4 eV on Ti)", "program": "dft", "known_error": "In our tests on 74 crystals, none a known magnet or with a U, 83 quadrupole couplings lay typically 10% from the measured ones, but small ones can be far off, and in four salts with nearly degenerate d orbitals Fe's Mössbauer splittings were mostly 1.6 to 3 times too large."}, "notes": ["The gradients are for atoms at rest. Vzz is the tensor's principal value of largest size. A coupling is the size of eQVzz/h, for the isotope's tabulated quadrupole moment Q (Stone, IAEA, INDC(NDS)-0833, 2021). A site's number counts its element's sites in the structure's order.", "The gradients are those of the magnetic state, whose order, uneven filling of the orbitals or slight distortion can give a site a gradient or an asymmetry that the structure's symmetry forbids. Where it makes a site's atoms differ, the largest is given. An NQR line leaves out the hyperfine field of that order, which would split it.", "The remaining notes are on the crystal's structure and ground state.", "In our tests on five chlorides and bromides, the gap in r²SCAN with a U was up to 1.5 eV too narrow. We have tested no fluoride, whose gap may be several eV too narrow.", "r²SCAN+U can choose the wrong magnetic order, or give one to a crystal that really has none.", "A U can give moments to a compound with one d electron that really has none, as it does the metal SrVO₃, and VO₂, whose ions really pair.", "With a U, an order of the d orbitals can distort a crystal far more than it really does."], "caution": "The crystal's structure or ground state is in some doubt; see the notes after the results.", "values": {"sites": {"Cs": {"Vzz_1e21_V_per_m2": -1.02, "asymmetry": 0.4, "isotope": "133Cs", "quadrupole_coupling_size_MHz": 0.085, "highest_NQR_line_MHz": 0.018}, "K": {"Vzz_1e21_V_per_m2": -0.21, "asymmetry": 0.38, "isotope": "39K", "quadrupole_coupling_size_MHz": 0.303, "highest_NQR_line_MHz": 0.155}, "Ti": {"Vzz_1e21_V_per_m2": 8.97, "asymmetry": 0.17, "Vzz_axis": "along b", "isotope": "49Ti", "quadrupole_coupling_size_MHz": 53.6, "highest_NQR_line_MHz": 11.4}, "F1": {"Vzz_1e21_V_per_m2": 3.81, "asymmetry": 0.62}, "F2": {"Vzz_1e21_V_per_m2": 3.51, "asymmetry": 0.34}}}, "structure": {"cell": {"a": 6.371, "b": 6.472, "c": 9.158}, "sites": [["Cs", "4i", 0, 0, 0.2513], ["K", "2b", 0, 0.5, 0.5], ["Ti", "2d", 0.5, 0, 0.5], ["F", "4j", 0.5, 0, 0.2803], ["F", "8n", 0.2142, 0.2798, 0]], "relaxed_in": "r²SCAN+U (U = 1.4 eV on Ti)", "starting_structure": "a measured one from the Crystallography Open Database"}, "ground_state": {"method": "r²SCAN+U", "program": "dft", "energy_above_hull_meV_per_atom": 0, "magnetic_order": "ferromagnetic", "kind_of_order_is_decided_in_this_method": false}, "notes_on_the_results": {"notes": ["The remaining notes are on the crystal's structure and ground state.", "The crystal's relaxation began in space group Fm-3m with 10 atoms in the primitive cell, and didn't keep that symmetry.", "The magnetic order is undecided, since the lowest states are too close to rank with confidence.", "The electrons with a U may settle in several states, and this is the lowest that a search found in this cell."]}, "run_times": {"this_property": ["r²SCAN+U single point with electric field gradients (10 atoms, 192 k-points, spin-polarised): 27 s on 4 vCPUs (AMD EPYC)."]}}